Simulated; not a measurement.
{"formula": "Y5Sn2Bi2", "space_group": "Cmce", "property": "relaxed structure and formation energy", "method": {"name": "r²SCAN+rVV10", "program": "our DFT code", "known_error": "On compounds with a large volume per atom in our tests, it missed measured formation enthalpies by 0.06 eV per atom and volumes by 1.7% on average. Its competing phases and elements may have used any of our builds. Put on one zero, their energies agreed within 0.13 meV per atom in nine of ten, but about one magnetic run in fifty ended in another state."}, "notes": ["A learned potential took the relaxation's first steps, and DFT finished it. No distortion of lower symmetry was looked for, except any that an order of spins or orbitals brings, so the crystal may be unstable against one.", "The values with spin–orbit coupling rest on a further run, with no atom moved and the spins started along c. All the others leave it out. In our tests on six compounds, our DFT code and VASP differed by 0.01 eV per atom on average in the coupling's effect on the formation energy.", "The hull is built from a list of measured and predicted phases of these elements, in the same method. Most of those were relaxed by a learned potential and then loosely by DFT, which in a few left the potential's cell as it was.", "In our tests the cohesive energies of 22 transition metals missed by 0.4 eV per atom on average, and a compound carries its elements' errors in proportion.", "Without spin–orbit coupling, which lowers free atoms of Tl, Pb, Bi and Po, the cohesive energy is too high.", "The states at the Fermi level are averaged over about 0.1 eV.", "A label such as Y1 counts that element's sites, in the structure's order.", "The formation energy is relative to hcp Y (ferromagnetic in r²SCAN+rVV10, unlike the real metal; the moments lower that metal by about 40 meV per Y atom), grey Sn and rhombohedral Bi.", "Our list of phases has no other structure of this formula, so none was compared."], "caution": "Some of these results are doubtful; see the notes after them.", "values": {"formation_energy_eV_per_atom": -1.003, "energy_above_hull_meV_per_atom": 7, "cohesive_energy_eV_per_atom": 4.75, "band_gap_eV": 0.0, "states_at_fermi_level_per_eV_per_atom": 0.6, "unenhanced_sommerfeld_coefficient_mJ_per_K2_per_mol_of_atoms": 1.41, "density_g_per_cm3": 7.01, "volume_Å3_per_atom": 28.95, "magnetic_order": "ferromagnetic", "kind_of_order_is_decided_in_this_method": false, "net_moment_μB_per_formula_unit": 1.02, "formation_energy_with_spin_orbit_eV_per_atom": -0.991, "band_gap_with_spin_orbit_eV": 0.0, "states_at_fermi_level_with_spin_orbit_per_eV_per_atom": 0.6, "dimensions_of_bonding": 3, "is_polar": false, "nearest_neighbours_Å": {"Y–Sn": 3.08, "Y–Bi": 3.16}, "neighbours": {"Y1": "2 Bi at 3.16 Å, 4 Sn (2 at 3.17 and 2 at 3.19 Å) and 8 Y (4 at 3.68 and 4 at 3.69 Å)", "Y2": "3 Sn (1 at 3.08, 1 at 3.21 and 1 at 3.22 Å), 3 Bi (1 at 3.17, 1 at 3.26 and 1 at 3.27 Å) and 4 Y at 3.68 to 3.92 Å", "Sn": "8 Y at 3.08 to 3.22 Å and 1 Sn at 3.19 Å", "Bi": "7 Y at 3.16 to 3.27 Å"}, "lowest_mixture_of_other_formulas": [{"formula": "YBi", "space_group": "Fm-3m", "share_of_atoms": 0.444, "formation_energy_eV_per_atom": -1.141, "structure_is_from": "the Materials Project"}, {"formula": "Y5Sn3", "space_group": "P6_3/mcm", "share_of_atoms": 0.356, "formation_energy_eV_per_atom": -0.895, "structure_is_from": "the Materials Project"}, {"formula": "Y5Sn4", "space_group": "Pnma", "share_of_atoms": 0.2, "formation_energy_eV_per_atom": -0.921, "structure_is_from": "the Materials Project"}], "energy_above_that_mixture_meV_per_atom": 7}, "structure": {"cell": {"a": 15.496, "b": 8.191, "c": 8.211}, "sites": [["Y", "4a", 0, 0, 0], ["Y", "16g", 0.132, 0.1642, 0.3366], ["Sn", "8f", 0, 0.1378, 0.6371], ["Bi", "8d", 0.2039, 0, 0]], "relaxed_in": "r²SCAN+rVV10", "before_relaxation": {"source": "a calculated one from the Open Quantum Materials Database", "space_group": "Cmce", "cell": {"a": 15.608, "b": 8.209, "c": 8.231}, "sites": [["Y", "4a", 0, 0, 0], ["Y", "16g", 0.1314, 0.1645, 0.3365], ["Sn", "8f", 0, 0.1375, 0.6368], ["Bi", "8d", 0.2044, 0, 0]]}}, "notes_on_the_results": {"notes": ["The relaxed crystal is itself among the listed phases, one from OQMD.", "The magnetic order is undecided, since the lowest states are too close to rank with confidence. DFT often gives a metal weak moments that the real one lacks, so this one's may not be real."]}, "run_times": {"relaxation_and_ground_state": ["The learned potential PET-MAD, first guess at the structure, which DFT may not use (18 atoms): 12 s on 4 vCPUs (Intel Xeon).", "Our DFT code, r²SCAN+rVV10 single point, 5 runs (18 atoms): from 21 s (72 k-points, light settings) to 49 s (200 k-points) on 4 vCPUs, summing to 3.2 min.", "Our DFT code, r²SCAN+rVV10 single point, 5 runs (18 atoms, spin-polarised): from 28 s (72 k-points, light settings) to 67 s (200 k-points) on 16 vCPUs, summing to 4.0 min.", "Our DFT code, r²SCAN+rVV10 relaxation, 2 runs (18 atoms): 29 s (90 k-points, 5 steps) and 2.7 min (200 k-points, spin-polarised, 4 steps) on 16 vCPUs (Intel Xeon).", "Our DFT code, r²SCAN+rVV10 single point with band energies (18 atoms, 200 k-points, bands at 100 k-points, spin-polarised): 5 s on one H100 GPU.", "Our DFT code, r²SCAN+rVV10 single point with density of states (18 atoms, 36 k-points, 288-point k-mesh for the density of states, spin-polarised): 23 s on 16 vCPUs (AMD EPYC).", "Our DFT code, r²SCAN+rVV10+SOC single point with density of states (18 atoms, 36 k-points, 288-point k-mesh for the density of states): 6.2 min on 16 vCPUs (AMD EPYC).", "Together these used 3.9 vCPU-hours and 5 s of an H100."]}}